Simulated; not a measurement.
{"formula": "Mg3Sn", "space_group": "P6_3/mmc", "property": "surface energy and work function", "of": {"face": "(0 0 0 1)", "termination": "Mg3Sn, with Mg3Sn at 2.60 Å beneath it as cut"}, "method": {"name": "r²SCAN on a slab", "program": "dft", "known_error": "In our r²SCAN tests, work functions were 0.2 eV too low on average and up to 0.7 (37 faces of 16 crystals), and five elements' mean surface energies within 21% of measurement; compounds' are untested."}, "notes": ["The surface stress is rough: in our test on one face of a metal, it went from 0.8 to 1.9 N/m with the mesh and the thickness.", "The cut breaks 17.6 Mg–Mg (3.16 Å) and 17.6 Mg–Sn (3.17 Å) bonds per nm², for the two new faces together.", "The slab is bare and stoichiometric. A learned potential (PET-OMat) chose its cut and starting positions, from which r²SCAN relaxed it. A reconstruction may have been missed, and no other thickness was tried.", "The values leave out spin–orbit coupling.", "The remaining notes are on the crystal's structure and ground state.", "A real form can lie above another if it is made at high pressure or temperature. DFT can also misrank two forms, as r²SCAN puts rutile above anatase, and hcp Co above bcc."], "caution": "Some of these results are doubtful; see the notes after them.", "values": {"surface_energy_J_per_m2": 0.55, "work_function_eV": 3.66, "tensile_surface_stress_averaged_over_directions_N_per_m": 0.7, "outer_atoms_move_out_from_slab_middle_A": {"Mg": -0.02, "Sn": -0.05}}, "structure": {"cell": {"a": 6.28, "c": 5.194}, "sites": [["Mg", "6h", 0.8342, 0.6684, 0.25], ["Sn", "2c", "1/3", "2/3", 0.25]], "relaxed_in": "r²SCAN", "starting_structure": "a calculated one from the Materials Project", "slab": {"atoms": 24, "thickness_A": 15.6, "surface_cell": {"a": 6.28, "b": 6.28, "gamma": 120.0}}}, "ground_state": {"method": "r²SCAN", "program": "dft", "energy_above_hull_meV_per_atom": 83, "magnetic_order": "none"}, "notes_on_the_results": {"notes": ["The final run, on a finer mesh than the relaxation's, leaves forces of up to 0.11 eV/Å, so the moves are rough.", "The remaining notes are on the crystal's structure and ground state.", "Another structure of this formula, one from the Materials Project in space group Pm-3m, lies 32 meV per atom below the crystal."]}, "run_times": {"this_property": ["The learned potential PET-OMat, first guess at the structure, which DFT may not use (8 atoms): 8 s on 4 vCPUs (AMD EPYC).", "The learned potential PET-OMat, screening and relaxations of candidate slabs, 3 runs (at most 112 atoms): from 36 s (1 face) to 2.2 min (12 faces) on 16 vCPUs (AMD EPYC), summing to 3.4 min.", "r²SCAN relaxation in a fixed cell, 5 runs (24 atoms, cell with vacuum): from 15 s (36 k-points, 4 steps) to 30 s (36 k-points, 5 steps) on 16 vCPUs (AMD EPYC), summing to 1.8 min.", "r²SCAN single point, 5 runs (24 atoms, cell with vacuum): from 11 s to 24 s (both of those: 81 k-points) on 16 vCPUs (AMD EPYC), summing to 87 s.", "r²SCAN single point, 3 runs (8 atoms): from 11 s (1,053 k-points) to 46 s (1,188 k-points) on 4 vCPUs (AMD EPYC), summing to 92 s.", "Together these used 1.9 vCPU-hours.", "These runs were for 5 cuts of its faces together."]}}